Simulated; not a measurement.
{"material": "A free film of polar orthorhombic (Pca2₁) ZrO2 with (100) faces, 6 layers of cations thick, in a 1×2 cell, at its crystal's own lattice, bare, doped with 1 × (1 Ca for Zr and 1 O vacancy) in the cell", "series": ["A free film of polar orthorhombic (Pca2₁) ZrO2 with (100) faces, 6 layers of cations thick, in a 1×2 cell, at its crystal's own lattice, bare, doped with 1 × (a dopant's neutral group) in the cell. What changes is the dopant.", "A free film of ZrO2, 6 layers of cations thick, with 4 in each, at its crystal's own lattice, doped with 1 × (1 Ca for Zr and 1 O vacancy) in the cell. What changes is the phase and its face.", "A free film of a compound in the phase polar orthorhombic (Pca2₁) with (100) faces, 6 layers of cations thick, in a 1×2 cell, at its crystal's own lattice, bare, doped with 1 × (1 Ca for the host's cation and 1 O vacancy) in the cell. What changes is the compound."], "method": "Plane-wave PAW DFT in VASP 6.6.1, with static nuclei and a 600 eV cutoff, on a neutral periodic film of Zr23CaO47 with 14 Å of vacuum and a dipole correction. It was cut from the crystal's r²SCAN+rVV10 structure (indexed on a cell of 5.273, 5.062 and 5.085 Å at 90.0°, 90.0° and 90.0°), with a face of 5.062 × 10.169 Å at 90.0°. Energies are on a 2×1 k-mesh that is shifted off Γ. Levels are on a 2×1 one with Γ, which can miss a band's edge, and so are HSE06's energies, as differences from r²SCAN+rVV10's. One-shot HSE06 is HSE06's energy and levels on r²SCAN+rVV10's orbitals, without self-consistency. There is no vibrational energy, substrate or electrode. The cell has 24 cation sites, 4 in each layer, so the dopants aren't dilute. At each depth the learned potential PET-MAD, with an electrostatic term of ours, searched their sites and surroundings, from the undoped film's r²SCAN+rVV10 structure. The dopants stay in the named layers of cations, or for an anion beside them, and anything that only balances their charge may lie about a layer further. The middle is only 2 layers under a face's, so it isn't the bulk. It is both central layers, which dopants may share, so the sign of the vacuum's step there can depend on which the search took. r²SCAN+rVV10 relaxed the lowest few, with every atom free and steps from PET-MAD, and the other functionals' values are single points on the lowest that keeps the phase, or failing that the lowest. For the solution energy the undoped film takes up 1 cation of rock-salt CaO and gives off 1 cation of monoclinic ZrO2. By our own mark, a doped film keeps its phase if the bonds of the half of its cations that lie furthest from the dopants are, as vectors, within 0.16 Å of the undoped film's on average.", "known_errors": ["r²SCAN+rVV10's segregation energies, against 4 estimated from annealed surfaces (Y in ZrO2 and Al2O3, Ca in MgO and Mg in Al2O3): 143% off on average (our mark is 50%), and 3 are too large in size; 4 of 4 have the right sign. This missed our marks. Their trends across dopants, and the solution energies, are unchecked.", "The crystals' ionisation energies in HSE06, one-shot or self-consistent, against 9 from photoemission on oxides and GaN: 7% off on average (our mark is 10%), and 3 are too large in size; the changes between them are 71% off (mark 50%), and 24 of 27 go the right way. This missed our marks.", "A search with twice the effort, from another seed, found a lower form, by over 0.05 eV a cell, in 3 of 35 of the dopants' depths that keep their phase. The largest gain was 1.05 eV a cell, or 70% of their mean solution energy.", "In PBEsol, Quantum ESPRESSO's energies for each area differ from VASP's by 1.1% on average, in 82 of our bare films.", "On average over the 319 of our bare ZrO2 films that had both, one-shot HSE06 differs from self-consistent HSE06 by 0.2% in the energy for each area, +0.05 eV (+0.6%) in the ionisation energy and +0.12 eV (+2.4%) in the gap.", "A dopant's own empty level may be further off. One-shot gaps are wider than self-consistent ones by 10% in TiO2, 32% in CeO2, and within 5% of them in our other compounds that had both.", "A doped film often has several nearly tied forms, and which is lowest can change the vacuum's step by 1 eV, or as much as its whole size."], "doubts": ["Some of these results are doubtful; see the notes after them."], "thickness_at_the_crystal's_density_nm": 1.58, "segregation_energy_eV_per_Ca": {"about": "The film's energy with the dopants there, over that with them in its middle.", "in the top layer": {"r²SCAN+rVV10": -1.237, "r²SCAN": -1.123, "PBEsol": -1.164, "LDA": -1.363, "one-shot HSE06": -1.143, "methods_agree_on_the_sign": "yes"}, "in the second layer": {"r²SCAN+rVV10": -0.556, "r²SCAN": -0.481, "PBEsol": -0.597, "LDA": -0.7, "one-shot HSE06": -0.522, "methods_agree_on_the_sign": "yes"}}, "about_the_edges": "Against the vacuum beside each face. The film's own edges are its last filled and first empty levels, wherever in the film they lie.", "the_undoped_film's_own_edges_eV": {"r²SCAN+rVV10": {"top": {"ionisation_energy": 7.57, "electron_affinity": 3.57}, "bottom": {"ionisation_energy": 7.57, "electron_affinity": 3.57}, "gap": 4.01}, "one-shot HSE06": {"top": {"ionisation_energy": 8.34, "electron_affinity": 3.12}, "bottom": {"ionisation_energy": 8.34, "electron_affinity": 3.12}, "gap": 5.21}}, "about_the_sites": "Coordinations are Hoppe's effective ones, with their weighted bond lengths, and charges are Bader's. A vacancy's place is the undoped film's O site that is left over when the others are paired with the doped film's anions. Those often move so that two or more sites share the vacancy, and another of them, a few Å away, could then as well have been given.", "with_the_dopants": {"in the top layer": {"search": "PET-MAD relaxed 726 starts, of which 156 left the phase, and r²SCAN+rVV10 relaxed 6. Of PET-MAD's starts, 6 came from the forms that like dopants or hosts take. The others ended -0.41 (out of the phase), +0.03, +0.03, +0.03 and +0.06 eV from this one.", "r²SCAN+rVV10_change_in_the_bonds_far_from_them_A": 0.06, "that_change_in_each_layer_from_the_top_A": [0.73, 0.46, 0.21, 0.09, 0.06, 0.04], "solution_energy_eV_per_Ca": {"r²SCAN+rVV10": -0.074, "r²SCAN": -0.039, "PBEsol": -0.256, "LDA": -0.457, "one-shot HSE06": -0.182, "methods_agree_on_the_sign": "yes"}, "change_from_the_undoped_film_in_the_top's_vacuum_over_the_bottom's_eV": {"r²SCAN+rVV10": -0.69, "r²SCAN": -0.7, "PBEsol": -0.68, "LDA": -0.67}, "the_film's_own_edges_eV": {"r²SCAN+rVV10": {"top": {"ionisation_energy": 6.9, "electron_affinity": 2.89}, "bottom": {"ionisation_energy": 7.59, "electron_affinity": 3.58}, "gap": 4.01}, "one-shot HSE06": {"top": {"ionisation_energy": 7.67, "electron_affinity": 2.45}, "bottom": {"ionisation_energy": 8.36, "electron_affinity": 3.14}, "gap": 5.22}}, "r²SCAN+rVV10_sites": [{"what": "Ca", "depth_under_the_top_layer_A": -0.35, "coordination": 3.8, "bond_A": 2.261, "bader_charge_e": 1.6}, {"what": "O vacancy", "depth_under_the_top_layer_A": -1.09, "distances_to_those_before_A": [2.52]}]}, "in the second layer": {"search": "PET-MAD relaxed 582 starts, of which 197 left the phase, and r²SCAN+rVV10 relaxed 8. Of PET-MAD's starts, 10 came from the forms that like dopants or hosts take. DFT was given 2 of its starts since a like film or a separate search had ended in that form. The others ended +0.00, +0.25 (out of the phase), +0.25, +0.26, +0.35, +0.49 and +0.56 eV from this one.", "r²SCAN+rVV10_change_in_the_bonds_far_from_them_A": 0.04, "that_change_in_each_layer_from_the_top_A": [0.58, 0.4, 0.17, 0.04, 0.02, 0.02], "solution_energy_eV_per_Ca": {"r²SCAN+rVV10": 0.606, "r²SCAN": 0.602, "PBEsol": 0.31, "LDA": 0.206, "one-shot HSE06": 0.439, "methods_agree_on_the_sign": "yes"}, "change_from_the_undoped_film_in_the_top's_vacuum_over_the_bottom's_eV": {"r²SCAN+rVV10": -0.15, "r²SCAN": -0.15, "PBEsol": -0.16, "LDA": -0.15}, "the_film's_own_edges_eV": {"r²SCAN+rVV10": {"top": {"ionisation_energy": 7.44, "electron_affinity": 3.41}, "bottom": {"ionisation_energy": 7.58, "electron_affinity": 3.56}, "gap": 4.02}, "one-shot HSE06": {"top": {"ionisation_energy": 8.2, "electron_affinity": 2.97}, "bottom": {"ionisation_energy": 8.34, "electron_affinity": 3.11}, "gap": 5.23}}, "r²SCAN+rVV10_sites": [{"what": "Ca", "depth_under_the_top_layer_A": 2.36, "coordination": 6.4, "bond_A": 2.343, "bader_charge_e": 1.59}, {"what": "O vacancy", "depth_under_the_top_layer_A": -1.16, "distances_to_those_before_A": [3.8]}]}, "in the middle": {"search": "PET-MAD relaxed 581 starts, of which 342 left the phase, and r²SCAN+rVV10 relaxed 3. Of PET-MAD's starts, 9 came from the forms that like dopants or hosts take. The others ended -0.19 (out of the phase) and +0.18 eV from this one.", "r²SCAN+rVV10_change_in_the_bonds_far_from_them_A": 0.12, "that_change_in_each_layer_from_the_top_A": [0.04, 0.05, 0.15, 0.4, 0.46, 0.38], "solution_energy_eV_per_Ca": {"r²SCAN+rVV10": 1.163, "r²SCAN": 1.084, "PBEsol": 0.907, "LDA": 0.906, "one-shot HSE06": 0.961, "methods_agree_on_the_sign": "yes"}, "change_from_the_undoped_film_in_the_top's_vacuum_over_the_bottom's_eV": {"r²SCAN+rVV10": 0.39, "r²SCAN": 0.39, "PBEsol": 0.35, "LDA": 0.35}, "the_film's_own_edges_eV": {"r²SCAN+rVV10": {"top": {"ionisation_energy": 7.58, "electron_affinity": 3.93}, "bottom": {"ionisation_energy": 7.19, "electron_affinity": 3.54}, "gap": 3.65}, "one-shot HSE06": {"top": {"ionisation_energy": 8.35, "electron_affinity": 3.49}, "bottom": {"ionisation_energy": 7.96, "electron_affinity": 3.1}, "gap": 4.86}}, "r²SCAN+rVV10_sites": [{"what": "Ca", "depth_under_the_top_layer_A": 7.96, "coordination": 5.7, "bond_A": 2.273, "bader_charge_e": 1.58}, {"what": "O vacancy", "depth_under_the_top_layer_A": 9.08, "distances_to_those_before_A": [2.03]}]}}, "r²SCAN+rVV10_structure_with_the_dopants_in_the_top_layer": {"cell_A": [[5.062, 0.0, 0.0], [0.0, 10.169, 0.0], [0.0, 0.0, 29.3]], "fractional_positions": {"O": "0.0538 0.7586 0.7610; 0.8272 0.2571 0.7594; 0.4076 0.4751 0.7541; 0.1589 0.9999 0.7075; 0.9381 0.5464 0.6975; 0.5420 0.7665 0.6954; 0.4911 0.2681 0.6778; 0.6498 0.0115 0.6746; 0.9930 0.2908 0.6694; 0.0385 0.7781 0.6671; 0.4645 0.5277 0.6656; 0.0827 0.0435 0.6132; 0.0165 0.5262 0.6057; 0.4755 0.7673 0.6014; 0.5139 0.2642 0.5909; 0.5442 0.0149 0.5862; 0.5109 0.5133 0.5791; 0.9637 0.7631 0.5783; 0.0123 0.2752 0.5768; 0.9408 0.0342 0.5207; 0.9617 0.5319 0.5147; 0.4541 0.7503 0.5079; 0.4575 0.2506 0.5053; 0.4593 0.9995 0.4951; 0.4837 0.4968 0.4893; 0.9405 0.7866 0.4854; 0.9437 0.2835 0.4832; 0.0369 0.0351 0.4288; 0.0335 0.5324 0.4254; 0.5101 0.7483 0.4176; 0.5203 0.2475 0.4168; 0.5125 0.9964 0.4029; 0.5094 0.4974 0.3990; 0.0283 0.7806 0.3944; 0.0393 0.2826 0.3919; 0.9526 0.0257 0.3369; 0.9572 0.5229 0.3344; 0.4748 0.7464 0.3286; 0.4709 0.2458 0.3281; 0.4726 0.9950 0.3084; 0.4768 0.4948 0.3056; 0.9623 0.7681 0.3030; 0.9549 0.2701 0.3008; 0.9882 0.0029 0.2444; 0.9918 0.5054 0.2425; 0.4863 0.7453 0.2396; 0.4806 0.2414 0.2390", "Ca": "0.2214 0.1983 0.7360", "Zr": "0.2632 0.6310 0.7224; 0.8660 0.8768 0.7190; 0.7113 0.3909 0.7185; 0.3340 0.9171 0.6458; 0.7532 0.6478 0.6356; 0.7696 0.1614 0.6330; 0.2708 0.3841 0.6291; 0.2295 0.6338 0.5514; 0.2548 0.1237 0.5503; 0.7121 0.8738 0.5429; 0.7248 0.3795 0.5384; 0.7270 0.1225 0.4605; 0.7369 0.6248 0.4581; 0.2492 0.8713 0.4517; 0.2539 0.3718 0.4499; 0.2496 0.1218 0.3687; 0.2435 0.6225 0.3673; 0.7279 0.8710 0.3611; 0.7304 0.3700 0.3598; 0.7307 0.1234 0.2755; 0.7367 0.6234 0.2749; 0.2455 0.8690 0.2717; 0.2436 0.3693 0.2704"}}, "notes_on_the_results": {"doubts": ["The film with the dopants in the top layer is only metastable. Another, in which the bonds far from them change by 0.35 Å, lies 0.41 eV a cell lower in r²SCAN+rVV10. No barrier towards the lower film was calculated, so this one may only rest on a shoulder on the way there.", "PET-MAD hasn't shown that the film with the dopants in the top layer returns to its phase with the host's own atoms put back, so its values may include a lasting rearrangement of the host.", "PET-MAD hasn't shown that the film with the dopants in the second layer returns to its phase with the host's own atoms put back, so its values may include a lasting rearrangement of the host.", "The film with the dopants in the middle is only metastable. Another, in which the bonds far from them change by 0.28 Å, lies 0.19 eV a cell lower in r²SCAN+rVV10. No barrier towards the lower film was calculated, so this one may only rest on a shoulder on the way there.", "PET-MAD hasn't shown that the film with the dopants in the middle returns to its phase with the host's own atoms put back, so its values may include a lasting rearrangement of the host.", "With the dopants in the second layer, the O vacancy has ended at or partly at the top face, so the values there include its own segregation.", "With the dopants in the middle, the bonds of a face's layer change by 0.38 Å, though the film passes our mark, so the values that count from it include that rearrangement.", "The undoped film may have such a lower form too, whether or not its own record has found one, so this doesn't show that the dopants cause it."]}, "run_times": ["a crystal's r²SCAN+rVV10 relaxation in VASP, with steps from PET-MAD, 10 runs (12 to 24 atoms): 274 to 1,537 s each on 16 vCPUs (AMD EPYC, Intel Xeon).", "a search of the faces with the learned potential PET-MAD, 4 runs (36 to 72 atoms): 157 to 364 s each on 16 vCPUs (AMD EPYC, Intel Xeon).", "a film's r²SCAN+rVV10 relaxation in VASP, with steps from PET-MAD, 22 runs (36 to 72 atoms): 589 to 2,191 s each on 16 vCPUs (AMD EPYC, Intel Xeon).", "a crystal's r²SCAN+rVV10 relaxation in VASP, with steps from PET-MAD, 3 runs (2 to 12 atoms): 96 to 446 s each on 8 vCPUs (AMD EPYC, Intel Xeon).", "a search of the dopants' sites with the learned potential PET-MAD, 12 runs (71 atoms): 261 to 571 s each on 32 vCPUs (AMD EPYC, Intel Xeon).", "a search of the dopants' sites with the learned potential PET-MAD, 5 runs (71 atoms): 17 to 162 s each on 8 vCPUs (AMD EPYC, Intel Xeon).", "a film's single points in VASP, in r²SCAN+rVV10, r²SCAN, PBEsol and the LDA, with Bader's charges by critic2, 4 runs (71 to 72 atoms): 1,698 to 1,778 s each on 16 vCPUs (AMD EPYC, Intel Xeon).", "a film's one-shot HSE06 single point in VASP, after one in r²SCAN+rVV10, 4 runs (71 to 72 atoms): 816 to 1,255 s each on 16 vCPUs (AMD EPYC).", "a crystal's single points in VASP, in r²SCAN+rVV10, r²SCAN, PBEsol and the LDA, with Bader's charges by critic2, 2 runs (2 to 24 atoms): 56 to 497 s each on 8 vCPUs (AMD EPYC).", "a crystal's one-shot HSE06 single point in VASP, after one in r²SCAN+rVV10 (24 atoms): 267 s on 16 vCPUs (AMD EPYC).", "a crystal's one-shot HSE06 single point in VASP, after one in r²SCAN+rVV10, 2 runs (2 to 12 atoms): 34 to 197 s each on 8 vCPUs (AMD EPYC).", "a crystal's single points in VASP, in r²SCAN+rVV10, r²SCAN, PBEsol and the LDA, with Bader's charges by critic2 (12 atoms): 179 s on 16 vCPUs (AMD EPYC)."]}